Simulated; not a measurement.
{"formula": "C15H18ClNO2", "space_group": "P-1", "property": "Bader charges", "method": {"name": "r²SCAN+rVV10, with Bader's analysis of the density", "program": "our DFT code", "known_error": "In our tests on over 100 crystals, our DFT code's and VASP's mean charges of an element differed by 0.01 e in the median, and by about 0.3 e at most, in perchlorates, where our DFT code's match a calculation with all the electrons."}, "notes": ["Sites are numbered by element in the order of the structure's list, and are given only where an element's atoms differ by 0.05 e or more.", "A Bader charge is not an oxidation state: in a salt it's usually smaller, and in an alloy it also counts how the atoms share the space.", "Our own script averages the atoms' charges, and gives any maximum of the density on a bond between two like atoms of a non-metal or metalloid to those atoms.", "The remaining notes are on the crystal's structure and ground state.", "In a crystal of molecules, the gap in r²SCAN+rVV10 was typically 35 to 45% narrower than by G₀W₀ in our tests."], "structure": {"cell": {"a": 5.296, "b": 8.656, "c": 14.479, "alpha": 80.94, "beta": 87.24, "gamma": 89.1}, "sites": [["C", "2i", 0.049, 0.4358, 0.1708], ["C", "2i", 0.0386, 0.0601, 0.6152], ["C", "2i", 0.0491, 0.0098, 0.7199], ["C", "2i", 0.074, 0.5592, 0.6676], ["C", "2i", 0.1188, 0.5176, 0.7619], ["C", "2i", 0.1362, 0.8801, 0.1381], ["C", "2i", 0.1366, 0.3519, 0.3612], ["C", "2i", 0.1828, 0.929, 0.2322], ["C", "2i", 0.2287, 0.8732, 0.3991], ["C", "2i", 0.2629, 0.3468, 0.1986], ["C", "2i", 0.293, 0.807, 0.3083], ["C", "2i", 0.3042, 0.3056, 0.2942], ["C", "2i", 0.3299, 0.7695, -0.0001], ["C", "2i", 0.3701, 0.8062, 0.0972], ["C", "2i", 0.4416, 0.3067, 0.0412], ["H", "2i", -0.0208, 0.7973, 0.1454], ["H", "2i", 0.0124, 0.4691, 0.0977], ["H", "2i", 0.0944, 0.9646, 0.5773], ["H", "2i", 0.077, 0.9833, 0.0898], ["H", "2i", 0.1795, 0.153, 0.5965], ["H", "2i", 0.1716, 0.3221, 0.435], ["H", "2i", 0.2417, 0.785, 0.4614], ["H", "2i", 0.1703, 0.6896, 0.002], ["H", "2i", 0.201, 0.694, 0.3106], ["H", "2i", 0.2834, 0.4482, 0.784], ["H", "2i", 0.3145, 0.0279, 0.2205], ["H", "2i", 0.2784, 0.875, 0.9522], ["H", "2i", 0.3593, 0.9677, 0.4049], ["H", "2i", 0.4189, 0.6979, 0.1428], ["H", "2i", 0.4114, 0.7675, 0.8328], ["H", "2i", 0.4711, 0.2374, 0.3155], ["H", "2i", 0.4954, 0.789, 0.2964], ["H", "2i", 0.5324, 0.884, 0.0954], ["O", "2i", 0.2214, 0.9354, 0.7588], ["O", "2i", 0.2754, 0.3733, 0.9935], ["N", "2i", 0.4413, 0.2936, 0.1366], ["Cl", "2i", 0.2783, 0.4938, 0.5837]], "relaxed_in": "r²SCAN+rVV10", "starting_structure": "a measured one from the Crystallography Open Database"}, "values": {"mean_charges_e": {"C": 0.2, "H": 0.06, "O": -1.24, "N": -1.34, "Cl": -0.28}, "charges_of_unlike_sites_e": {"C1": 0.0, "C2": -0.05, "C3": 1.02, "C4": 0.02, "C5": 0.0, "C6": 0.03, "C7": 0.01, "C8": -0.01, "C9": 0.01, "C10": 0.4, "C11": 0.01, "C12": -0.03, "C13": -0.02, "C14": 0.04, "C15": 1.51, "H1": 0.01, "H2": 0.14, "H3": 0.04, "H4": 0.0, "H5": 0.04, "H6": 0.07, "H7": 0.02, "H8": 0.08, "H9": 0.02, "H10": 0.08, "H11": 0.06, "H12": 0.02, "H13": 0.0, "H14": 0.01, "H15": 0.48, "H16": 0.08, "H17": 0.01, "H18": 0.0}, "mean_basin_volumes_Å3": {"C": 8.8, "H": 6.3, "O": 17.5, "N": 13.2, "Cl": 29.5}}, "ground_state": {"method": "r²SCAN+rVV10", "program": "our DFT code", "energy_above_hull_meV_per_atom": 168, "magnetic_order": "none"}, "notes_on_the_results": {"notes": ["The remaining notes are on the crystal's structure and ground state.", "Its volume ends 8% smaller than in the measured structure from which it began. The calculation leaves out thermal and zero-point expansion."]}, "run_times": {"this_property": ["Our DFT code, r²SCAN+rVV10 single point with Bader charges (74 atoms, 64 k-points): 36 s on 16 vCPUs (AMD EPYC)."]}}